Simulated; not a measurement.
{"formula": "Gd2O2(SeO4)", "space_group": "I-42m", "property": "relaxed structure and formation energy", "method": {"name": "r²SCAN", "program": "dft", "known_error": "On oxides and halides in our tests, it missed measured formation enthalpies by 0.07 eV per atom and volumes by 1% on average. Its competing phases and elements may have used any of our builds. Put on one zero, their energies agreed within 0.13 meV per atom in nine of ten, but about one magnetic run in fifty ended in another state."}, "notes": ["A learned potential took the relaxation's first steps, and DFT finished it. No distortion of lower symmetry was looked for, except any that an order of spins or orbitals brings, so the crystal may be unstable against one.", "The hull is built from a list of measured and predicted phases of these elements, in the same method. Most of those were relaxed by a learned potential and then loosely by DFT, which in a few left the potential's cell as it was.", "A label such as O1 counts that element's sites, in the structure's order.", "The gap in r²SCAN is typically 20 to 30% too narrow, by our tests.", "r²SCAN can choose the wrong magnetic order, or give one to a crystal that really has none."], "structure": {"cell": {"a": 4.084, "c": 15.123}, "sites": [["Gd", "4e", 0, 0, 0.3208], ["Se", "2a", 0, 0, 0], ["O", "4d", 0, 0.5, 0.25], ["O", "8i", 0.2242, 0.2242, 0.066]], "relaxed_in": "r²SCAN", "before_relaxation": {"source": "a calculated one, made by putting other elements into a structure from the Materials Project or the Crystallography Open Database and relaxing it with the learned potential PET-OMat", "space_group": "I-42m", "cell": {"a": 4.12, "c": 15.278}, "sites": [["Gd", "4e", 0, 0, 0.3206], ["Se", "2a", 0, 0, 0], ["O", "4d", 0, 0.5, 0.25], ["O", "8i", 0.2259, 0.2259, 0.0667]]}}, "values": {"formation_energy_eV_per_atom": -2.441, "energy_above_hull_meV_per_atom": 71, "cohesive_energy_eV_per_atom": 5.51, "band_gap_eV": 4.35, "gap_is_direct": false, "least_direct_gap_eV": 4.55, "density_g_per_cm3": 6.44, "volume_Å3_per_atom": 14.01, "magnetic_order": "antiferromagnetic", "kind_of_order_is_decided_in_this_method": true, "net_moment_μB_per_formula_unit": 0.0, "dimensions_of_bonding": 3, "is_polar": false, "nearest_neighbours_Å": {"Se–O": 1.64, "Gd–O": 2.31}, "neighbours": {"Gd": "6 O (4 at 2.31 and 2 at 2.34 Å) [GdO₆ trigonal prism]", "Se": "4 O at 1.64 Å [SeO₄ tetrahedron, angles 105 to 112°]", "O1": "4 Gd at 2.31 Å", "O2": "1 Se at 1.64 Å and 1 Gd at 2.34 Å"}, "shortest_distances_of_other_pairs_Å": {"Gd–Gd": 3.6}, "lowest_mixture_of_other_formulas": [{"formula": "Gd6SeO12", "space_group": "R-3", "share_of_atoms": 0.528, "formation_energy_eV_per_atom": -3.127, "structure_is_by_analogy": true}, {"formula": "Gd2(SeO4)3", "space_group": "R-3c", "share_of_atoms": 0.472, "formation_energy_eV_per_atom": -1.682, "structure_is_by_analogy": true}], "energy_above_that_mixture_meV_per_atom": 4}, "notes_on_the_results": {"notes": ["Through its 6 O, Gd shares edges with 4 Gd, and corners with 4 Gd (Gd–O–Gd 125°) and 2 Se. Through its 4 O, Se shares corners with 4 Gd.", "The formation energy is relative to ferromagnetic hcp Gd, trigonal Se and O₂ molecules.", "The crystal lies 71 meV per atom above another structure of this formula, one built by analogy with a form of La₂SO₆, in space group C2/c. That structure has a formation energy of −2.511 eV per atom and 12.8 Å³ per atom, and is listed with 18 atoms in its primitive cell. On its own mesh of k-points, that structure's gap is 3.9 eV in r²SCAN (a full calculation may find another magnetic order, and a gap that differs by about 1 eV).", "The band gap is indirect, from a point near k = (0.27, 0.27, 0) to Γ. The least direct gap lies at Γ. Here k is in the reciprocal axes of the conventional cell."]}, "run_times": {"relaxation_and_ground_state": ["r²SCAN single point, 13 runs (spin-polarised): from 6 s (9 atoms, 75 k-points, light settings) to 39 s (9 atoms, 400 k-points) on 4 vCPUs, summing to 3.4 min.", "r²SCAN relaxation (9 atoms, 64 k-points, spin-polarised, 5 steps): 27 s on 4 vCPUs (Intel Xeon Platinum 8124M).", "r²SCAN single point with band energies, 2 runs (9 atoms, 400 k-points, spin-polarised): 31 s (bands at 87 k-points) and 43 s (bands at 18 k-points) on 4 vCPUs.", "Together these used 20 vCPU-minutes."]}}